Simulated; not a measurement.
{"formula": "La2Ir2Ge2C", "space_group": "C2/m", "property": "relaxed structure and formation energy", "method": {"name": "r²SCAN", "program": "dft", "known_error": "On alloys and other crystals with few anions or none in our tests, it missed measured formation enthalpies by 0.05 eV per atom and volumes by 1.5% on average. Its competing phases and elements may have used any of our builds. Put on one zero, their energies agreed within 0.13 meV per atom in nine of ten, but about one magnetic run in fifty ended in another state."}, "notes": ["A learned potential took the relaxation's first steps, and DFT finished it. No distortion of lower symmetry was looked for, except any that an order of spins or orbitals brings, so the crystal may be unstable against one.", "The values with spin–orbit coupling rest on a further run, with no atom moved. All the others leave it out.", "The hull is built from a list of measured and predicted phases of these elements, in the same method. Most of those were relaxed by a learned potential and then loosely by DFT, which in a few left the potential's cell as it was.", "In our tests the cohesive energies of 22 transition metals missed by 0.4 eV per atom on average, and a compound carries its elements' errors in proportion.", "The states at the Fermi level are averaged over about 0.1 eV.", "Our list of phases has no other structure of this formula, so none was compared."], "values": {"formation_energy_eV_per_atom": -0.803, "energy_above_hull_meV_per_atom": 5, "cohesive_energy_eV_per_atom": 6.16, "band_gap_eV": 0.0, "states_at_fermi_level_per_eV_per_atom": 0.59, "unenhanced_sommerfeld_coefficient_mJ_per_K2_per_mol_of_atoms": 1.39, "density_g_per_cm3": 9.84, "volume_Å3_per_atom": 19.77, "magnetic_order": "none", "formation_energy_with_spin_orbit_eV_per_atom": -0.799, "band_gap_with_spin_orbit_eV": 0.0, "states_at_fermi_level_with_spin_orbit_per_eV_per_atom": 0.6, "dimensions_of_bonding": 3, "is_polar": false, "nearest_neighbours_Å": {"Ir–C": 1.88, "Ir–Ge": 2.5, "La–C": 2.8}, "neighbours": {"La": "2 C at 2.80 Å (96° apart), 5 Ge (1 at 3.10, 2 at 3.20 and 2 at 3.36 Å), 6 Ir at 3.24 to 3.61 Å and 4 La (1 at 3.73, 1 at 3.89 and 2 at 4.00 Å) [1 more Ge at 3.88 Å]", "Ir": "1 C at 1.88 Å, 3 Ge (1 at 2.50 and 2 at 2.52 Å), 2 Ir at 3.05 Å and 6 La at 3.24 to 3.61 Å", "Ge": "3 Ir (1 at 2.50 and 2 at 2.52 Å), 5 La (1 at 3.10, 2 at 3.20 and 2 at 3.36 Å) and 1 Ge at 3.23 Å [1 more La at 3.88 Å]", "C": "2 Ir at 1.88 Å (180° apart) and 4 La at 2.80 Å [CIr₂La₄ octahedron, angles 84 to 96°]"}, "lowest_mixture_of_other_formulas": [{"formula": "LaIrGe", "space_group": "P2_13", "share_of_atoms": 0.857, "formation_energy_eV_per_atom": -0.943, "structure_is_by_analogy": true}, {"formula": "C", "share_of_atoms": 0.143}], "energy_above_that_mixture_meV_per_atom": 5}, "structure": {"cell": {"a": 11.458, "b": 4.184, "c": 7.274, "beta": 127.48}, "sites": [["La", "4i", 0.4372, 0, 0.6954], ["Ir", "4i", 0.1868, 0, 0.0695], ["Ge", "4i", 0.1736, 0, 0.7135], ["C", "2a", 0, 0, 0]], "relaxed_in": "r²SCAN", "before_relaxation": {"source": "a calculated one from the Alexandria database", "space_group": "C2/m", "cell": {"a": 11.493, "b": 4.206, "c": 7.3, "beta": 127.9}, "sites": [["La", "4i", 0.4382, 0, 0.6992], ["Ir", "4i", 0.1891, 0, 0.0716], ["Ge", "4i", 0.1691, 0, 0.7062], ["C", "2a", 0, 0, 0]]}}, "notes_on_the_results": {"notes": ["The formation energy is relative to double hcp La, fcc Ir, diamond Ge and graphite.", "The relaxed crystal is itself among the listed phases, one from Alexandria.", "No lower state came from starting with parallel or opposed spins."]}, "run_times": {"relaxation_and_ground_state": ["The learned potential PET-MAD, first guess at the structure, which DFT may not use (7 atoms): 10 s on 4 vCPUs (Intel Xeon).", "r²SCAN single point, 8 runs (7 atoms): from 11 s (240 k-points, light settings) to 28 s (240 k-points, spin-polarised, light settings) on 4 vCPUs (AMD EPYC), summing to 2.5 min.", "r²SCAN single point, 5 runs: from 10 s (7 atoms, 672 k-points) to 14 s (14 atoms, 120 k-points, spin-polarised, light settings) on 16 vCPUs (AMD EPYC), summing to 58 s.", "r²SCAN relaxation (7 atoms, 288 k-points, 8 steps): 16 s on 16 vCPUs (AMD EPYC).", "r²SCAN single point with band energies (7 atoms, 360 k-points, bands at 418 k-points): 12 s on 16 vCPUs (AMD EPYC).", "r²SCAN single point with density of states (7 atoms, 144 k-points, 1,152-point k-mesh for the density of states): 9 s on 16 vCPUs (AMD EPYC).", "r²SCAN+SOC single point with density of states (7 atoms, 144 k-points, 1,152-point k-mesh for the density of states): 30 s on 16 vCPUs (AMD EPYC).", "Together these used 44 vCPU-minutes."]}}